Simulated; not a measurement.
{"formula": "Ag2MgFeF7", "space_group": "Imma", "property": "a calculation that gave no result", "of": {"calculation": "magnetocrystalline anisotropy", "settings": {"functional": "r2SCAN", "self-consistent": false}}, "method": {"name": "magnetocrystalline anisotropy, for the crystal as relaxed in r²SCAN+U (U = 2.5 eV on Fe)", "program": "dft"}, "notes": ["The remaining notes are on the crystal's structure and ground state.", "In our tests on five chlorides and bromides, the gap in r²SCAN with a U was up to 1.5 eV too narrow. We have tested no fluoride, whose gap may be several eV too narrow.", "r²SCAN+U can choose the wrong magnetic order, or give one to a crystal that really has none."], "structure": {"cell": {"a": 7.309, "b": 10.3, "c": 7.69}, "sites": [["Ag", "4a", 0, 0, 0], ["Ag", "4c", 0.25, 0.25, 0.25], ["Mg", "4d", 0.25, 0.25, 0.75], ["Fe", "4b", 0, 0, 0.5], ["F", "4e", 0, 0.25, 0.8387], ["F", "8h", 0, 0.0943, 0.2784], ["F", "16j", 0.1928, 0.1155, 0.5734]], "relaxed_in": "r²SCAN+U (U = 2.5 eV on Fe)", "starting_structure": "a guess, made by putting other elements into another crystal's structure, and relaxing or resizing it with learned potentials"}, "ground_state": {"method": "r²SCAN+U", "program": "dft", "energy_above_hull_meV_per_atom": 2, "magnetic_order": "antiferromagnetic"}, "notes_on_the_results": {"notes": ["The anisotropy is not settled, since spin–orbit coupling cants the spins or mixes the levels too strongly for second variation to hold. Second variation gives K = 18480.25 MJ/m³, which isn't given as a value. Spin–orbit coupling is added to the collinear state by second variation. In r²SCAN the spin moments within atomic spheres are Fe ±4.01, F2 ±0.09, F3 ±0.10 μB. This calculation leaves out the U, so its moments and gap differ from the ground state's. Without spin–orbit coupling, and on a rough k-mesh, the gap is about 1.6 eV. The finest k-mesh has 360 points, with 161 empty bands and a smearing of 0.05 eV."]}, "run_times": {"this_calculation": ["r²SCAN single point with force-theorem magnetic anisotropy, 2 runs (22 atoms, 45 k-points, spin-polarised): 40 s and 2.0 min (360-point k-mesh for the non-self-consistent bands) on 16 vCPUs (AMD EPYC).", "pymatgen, Ewald sums of magnetic dipoles: 1 s on 4 vCPUs (Intel Xeon).", "Together these used 43 vCPU-minutes."]}}